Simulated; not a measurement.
{"formula": "K2Mg(CO3)2", "space_group": "R-3m", "property": "elastic stiffness", "method": {"name": "r²SCAN, from the stresses under strains of about 1% with the atoms relaxed, at 0 K", "program": "dft", "known_error": "In our tests of r²SCAN on semiconductors and insulators without moments, the bulk modulus was typically 6% from the measured one (167 crystals), and the shear modulus 4%, mostly too high (57)."}, "notes": ["The constants are the independent ones, in Voigt's notation, with x along a and y in the plane of a and b.", "The first three moduli are a polycrystal's, as Hill's means of Reuss's and Voigt's bounds, and they give the sound speeds and the Debye temperature. The hydrostatic bulk modulus is a single crystal's, in the limit of zero pressure. The minimum conductivity is Cahill's estimate of what vibrations alone would carry in the same solid fully disordered, at high temperature, and isn't the crystal's.", "An elastically stable crystal can still have unstable vibrations.", "The remaining notes are on the crystal's structure and ground state.", "The gap in r²SCAN is typically 20 to 30% too narrow, by our tests."], "caution": "Some of these results are doubtful; see the notes after them.", "values": {"bulk_modulus_GPa": 64.2, "shear_modulus_GPa": 27.7, "young_modulus_GPa": 72.6, "poisson_ratio": 0.31, "elastically_stable": true, "elastic_constants_GPa": {"C11": 179, "C12": 55.3, "C13": 31.6, "C33": 64.0, "C44": 10.0, "C14": 0.7}, "density_g_per_cm3": 2.8, "hydrostatic_bulk_modulus_GPa": 55.1, "bulk_modulus_bounds_GPa": [55.1, 73.2], "shear_modulus_bounds_GPa": [18.8, 36.6], "universal_anisotropy_index": 5.1, "bulk_over_shear_modulus": 2.32, "young_moduli_along_x_y_z_GPa": [154, 154, 55.5], "linear_compressibilities_along_x_y_z_per_TPa": [2.49, 2.49, 13.2], "longitudinal_sound_speed_km_per_s": 6.0, "transverse_sound_speed_km_per_s": 3.14, "mean_sound_speed_km_per_s": 3.52, "debye_temperature_K": 457, "minimum_lattice_thermal_conductivity_W_per_m_K": 1.3}, "measured": ["The measured bulk modulus is 57 GPa, at room temperature, by x-ray diffraction under pressure, on a single crystal (Golubkova et al., 2015).", "A bulk modulus that is fitted to volumes under pressure depends on how fast the fit lets it rise with pressure, and can be off by several per cent. At room temperature it also tends to lie below its value at 0 K.", "Measured: density 2.671 g/cm³ (single crystal)."], "structure": {"cell": {"a": 5.154, "c": 17.184}, "sites": [["K", "6c", 0, 0, 0.2103], ["Mg", "3a", 0, 0, 0], ["C", "6c", 0, 0, 0.404], ["O", "18h", 0.1443, 0.8557, 0.5947]], "relaxed_in": "r²SCAN", "starting_structure": "a calculated one from the Materials Project"}, "ground_state": {"method": "r²SCAN", "program": "dft", "energy_above_hull_meV_per_atom": 0, "magnetic_order": "none"}, "notes_on_the_results": {"notes": ["The crystal is so anisotropic that its polycrystal's shear modulus, and what follows from that, is only a rough guide."]}, "run_times": {"this_property": ["r²SCAN relaxation in a fixed cell for the elastic constants, 4 runs (11 atoms, 196 k-points): from 11 s to 17 s (both of those: 6 steps) on 16 vCPUs (AMD EPYC), summing to 52 s.", "r²SCAN relaxation in a fixed cell for the elastic constants (11 atoms, 196 k-points, 2 steps): 11 s on 4 vCPUs (AMD EPYC).", "Together these used 15 vCPU-minutes."]}}